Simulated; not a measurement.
{"formula": "Ca2NiP", "space_group": "Amm2", "property": "relaxed structure and formation energy", "method": {"name": "r²SCAN", "program": "dft", "known_error": "On compounds other than oxides and halides in our tests, it missed measured formation enthalpies by 0.06 eV per atom and volumes by 1.6% on average. Its competing phases and elements may have used any of our builds. Put on one zero, their energies agreed within 0.13 meV per atom in nine of ten, but about one magnetic run in fifty ended in another state."}, "notes": ["A learned potential took the relaxation's first steps, and DFT finished it. No distortion of lower symmetry was looked for, except any that an order of spins or orbitals brings, so the crystal may be unstable against one.", "The hull is built from a list of measured and predicted phases of these elements, in the same method. Most of those were relaxed by a learned potential and then loosely by DFT, which in a few left the potential's cell as it was.", "In our tests the cohesive energies of 22 transition metals missed by 0.4 eV per atom on average, and a compound carries its elements' errors in proportion.", "The states at the Fermi level are averaged over about 0.1 eV.", "A label such as Ca1 counts that element's sites, in the structure's order.", "The formation energy is relative to fcc Ca, ferromagnetic fcc Ni and black P (measured enthalpies usually start from red P or else from white P, which lies higher).", "Our list of phases has no other structure of this formula, so none was compared."], "caution": "Some of these results are doubtful; see the notes after them.", "structure": {"cell": {"a": 4.1, "b": 4.307, "c": 9.818}, "sites": [["Ca", "2a", 0, 0, 0], ["Ca", "2b", 0.5, 0, 0.2885], ["Ni", "2a", 0, 0, 0.6845], ["P", "2b", 0.5, 0, 0.5951]], "relaxed_in": "r²SCAN", "before_relaxation": {"source": "a calculated one from the Alexandria database", "space_group": "Amm2", "cell": {"a": 4.114, "b": 4.293, "c": 9.959}, "sites": [["Ca", "2a", 0, 0, 0], ["Ca", "2b", 0.5, 0, 0.2877], ["Ni", "2a", 0, 0, 0.6864], ["P", "2b", 0.5, 0, 0.5936]]}}, "values": {"formation_energy_eV_per_atom": -0.757, "energy_above_hull_meV_per_atom": 125, "cohesive_energy_eV_per_atom": 3.81, "band_gap_eV": 0.0, "states_at_fermi_level_per_eV_per_atom": 0.62, "unenhanced_sommerfeld_coefficient_mJ_per_K2_per_mol_of_atoms": 1.45, "density_g_per_cm3": 3.25, "volume_Å3_per_atom": 21.67, "magnetic_order": "ferromagnetic", "kind_of_order_is_decided_in_this_method": false, "net_moment_μB_per_formula_unit": 0.28, "dimensions_of_bonding": 3, "is_polar": true, "nearest_neighbours_Å": {"Ni–P": 2.23, "Ca–Ni": 2.81, "Ca–P": 2.87}, "neighbours": {"Ca1": "3 Ni (2 at 2.81 and 1 at 3.10 Å), 4 P at 3.12 Å and 6 Ca (2 at 3.50 and 4 at 3.63 Å)", "Ca2": "3 P (2 at 2.87 and 1 at 3.01 Å), 4 Ni at 3.14 Å and 6 Ca (2 at 3.50 and 4 at 3.63 Å)", "Ni": "2 P at 2.23 Å (134° apart) and 7 Ca (2 at 2.81, 1 at 3.10 and 4 at 3.14 Å)", "P": "2 Ni at 2.23 Å (134° apart) and 7 Ca (2 at 2.87, 1 at 3.01 and 4 at 3.12 Å)"}, "lowest_mixture_of_other_formulas": [{"formula": "Ca5P3", "space_group": "P6_3/mcm", "share_of_atoms": 0.667, "formation_energy_eV_per_atom": -1.267, "structure_is_by_analogy": true}, {"formula": "CaNi3", "space_group": "R-3m", "share_of_atoms": 0.333, "formation_energy_eV_per_atom": -0.115, "structure_is_from": "the Materials Project"}], "energy_above_that_mixture_meV_per_atom": 125}, "notes_on_the_results": {"notes": ["Through its 4 P, Ca1 shares edges with 6 Ca, and corners with 12 Ca (Ca–P–Ca 73 to 145°). Through its 3 P, Ca2 shares edges with 2 Ca, and corners with 14 Ca (Ca–P–Ca 73 to 136°). That count leaves out Ni.", "The magnetic order is undecided, since no order with opposed spins was tried. DFT often gives a metal weak moments that the real one lacks, so this one's may not be real."]}, "run_times": {"relaxation_and_ground_state": ["The learned potential PET-OMat, first guess at the structure, which DFT may not use (4 atoms): 9 s on 4 vCPUs (AMD EPYC).", "r²SCAN single point, 4 runs (4 atoms): from 9 s (420 k-points, light settings) to 17 s (420 k-points, spin-polarised, light settings) on 4 vCPUs (Intel Xeon), summing to 52 s.", "r²SCAN relaxation, 2 runs (4 atoms, spin-polarised): 15 s (480 k-points, 6 steps) and 27 s (2,400 k-points, 4 steps) on 16 vCPUs.", "r²SCAN single point with band energies (4 atoms, 2,400 k-points, bands at 393 k-points, spin-polarised): 70 s on 16 vCPUs (Intel Xeon).", "Together these used 34 vCPU-minutes."]}}